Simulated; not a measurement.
{"formula": "GaSiTe3", "space_group": "P-31m", "property": "band gap", "method": {"name": "HSE06, without phonons or spin–orbit coupling, but for the values that name the coupling", "program": "dft"}, "notes": ["HSE06's band edges were sought on its k-mesh, at points where the ground state's bands lie at or near their edges, and where its own levels pointed to a narrower gap. So a place that symmetry doesn't fix is usually taken from those bands, and is only rough.", "The change that spin–orbit coupling makes to the gap is from HSE06 made self-consistent with it.", "In our tests on 16 gaps under 4 eV, HSE06 with the coupling was 0.2 eV narrower than measured on average, and it can be 1 eV narrower in an ionic crystal.", "Coordinates of k are in the reciprocal axes of the conventional cell.", "The remaining notes are on the crystal's structure and ground state.", "The ground state's two gaps alone don't show whether spin–orbit coupling has inverted the bands."], "values": {"band_gap_eV": 0.62, "gap_type": "indirect", "valence_top_at": "near k = (0.34, 0.31, 0.01)", "conduction_bottom_at": "near k = (0.64, −0.28, 0.31)", "least_direct_gap_eV": 0.85, "least_direct_gap_at": "near k = (0.65, −0.3, 0.26)", "band_gap_with_spin_orbit_eV": 0.41, "least_direct_gap_with_spin_orbit_eV": 0.62}, "structure": {"cell": {"a": 6.887, "c": 7.111}, "sites": [["Ga", "2c", "1/3", "2/3", 0], ["Si", "2e", 0, 0, 0.1615], ["Te", "6k", 0.3515, 0, 0.2524]], "relaxed_in": "r²SCAN+rVV10", "starting_structure": "a calculated one from the Alexandria database"}, "ground_state": {"method": "r²SCAN+rVV10", "program": "dft", "energy_above_hull_meV_per_atom": 51, "band_gap_eV": 0.31, "band_gap_with_spin_orbit_eV": 0.15, "magnetic_order": "none"}, "notes_on_the_results": {"notes": ["At their nearest, the two edges' k-points lie 0.28 Å⁻¹ apart."], "on_the_method": {"known_error": "In our tests on 27 semiconductors to which it gave under 1 eV, HSE06 missed the measured gap by 0.2 eV on average."}}, "run_times": {"this_property": ["HSE06 single point with band energies, 3 runs (10 atoms): from 27 s (3×3×3 k-mesh, bands at 6 k-points) to 37 s (4×4×4 k-mesh, bands at 4 k-points) on 16 vCPUs (AMD EPYC), summing to 1.7 min.", "HSE06+SOC single point with band energies, 2 runs (10 atoms, 48 k-points): 2.3 min (bands at 3 k-points) and 2.6 min (bands at 4 k-points) on 32 vCPUs (AMD EPYC).", "Together these used 3.1 vCPU-hours."]}}